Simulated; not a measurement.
{"formula": "Eu2FeVO6", "space_group": "P2_1/c", "property": "electric field gradients and quadrupole couplings", "method": {"name": "r²SCAN+U (U = 2.5 eV on Fe and 1 eV on V)", "program": "dft", "known_error": "In our tests on 74 crystals, none a known magnet or with a U, 83 quadrupole couplings lay typically 10% from the measured ones, but small ones can be far off, and in four salts with nearly degenerate d orbitals Fe's Mössbauer splittings were mostly 1.6 to 3 times too large."}, "notes": ["The gradients are for atoms at rest. Vzz is the tensor's principal value of largest size. A coupling is the size of eQVzz/h, for the isotope's tabulated quadrupole moment Q (Stone, IAEA, INDC(NDS)-0833, 2021). A site's number counts its element's sites in the structure's order.", "Spin–orbit coupling is left out, which can move the gradients at and beside Eu. In our tests it moved some heavy elements' by next to nothing, and Bi's in Bi₂Se₃ by over half.", "The gradients are those of the magnetic state, whose order, uneven filling of the orbitals or slight distortion can give a site a gradient or an asymmetry that the structure's symmetry forbids. Where it makes a site's atoms differ, the largest is given. An NQR line leaves out the hyperfine field of that order, which would split it.", "The remaining notes are on the crystal's structure and ground state.", "r²SCAN can make the volume of a compound of divalent Eu 5% too small. It also binds trivalent Eu too weakly, by about 0.6 eV for each Eu atom beyond its usual error, in our test against measurement.", "r²SCAN+U can choose the wrong magnetic order, or give one to a crystal that really has none."], "caution": "Some of these results are doubtful; see the notes after them.", "values": {"sites": {"Eu": {"Vzz_1e21_V_per_m2": null}, "Fe": {"Vzz_1e21_V_per_m2": 1.67, "asymmetry": 0.27}, "V": {"Vzz_1e21_V_per_m2": 5.57, "asymmetry": 0.3, "Vzz_axis": "at 22° to its shortest bond (to O)", "isotope": "51V", "quadrupole_coupling_size_MHz": 7.0, "highest_NQR_line_MHz": 1.49}, "O1": {"Vzz_1e21_V_per_m2": 2.47, "asymmetry": 0.31, "isotope": "17O", "quadrupole_coupling_size_MHz": 1.53, "highest_NQR_line_MHz": 0.451}, "O2": {"Vzz_1e21_V_per_m2": 3.44, "asymmetry": 0.89, "isotope": "17O", "quadrupole_coupling_size_MHz": 2.13, "highest_NQR_line_MHz": 0.574}, "O3": {"Vzz_1e21_V_per_m2": 3.52, "asymmetry": 0.7, "isotope": "17O", "quadrupole_coupling_size_MHz": 2.18, "highest_NQR_line_MHz": 0.605}}}, "structure": {"cell": {"a": 5.459, "b": 5.535, "c": 9.41, "beta": 125.67}, "sites": [["Eu", "4e", 0.2579, 0.0387, 0.7497], ["Fe", "2a", 0, 0, 0], ["V", "2d", 0.5, 0, 0.5], ["O", "4e", 0.1882, 0.0162, 0.2596], ["O", "4e", 0.2515, 0.7066, 0.0383], ["O", "4e", 0.3316, 0.2133, 0.0379]], "relaxed_in": "r²SCAN+U (U = 2.5 eV on Fe and 1 eV on V)", "starting_structure": "a guess, made by putting other elements into another crystal's structure, and relaxing or resizing it with learned potentials"}, "ground_state": {"method": "r²SCAN+U", "program": "dft", "energy_above_hull_meV_per_atom": 0, "magnetic_order": "ferrimagnetic"}, "notes_on_the_results": {"notes": ["In 10²¹ V/m², Vzz comes out as −10.6 (asymmetry 0.59) at Eu. That isn't given as a value, since the f shell isn't half full, and this calculation can't be relied on for which of its orbitals are filled.", "At Fe, O1, O2 and O3, a coarser mesh of k-points may change the gradient by up to a quarter, or by 0.04 × 10²¹ V/m² where it is small.", "Where the asymmetry is near 1, Vzz's sign and axis say little.", "The remaining notes are on the crystal's structure and ground state.", "One compound that might be among its lowest competing phases, EuFe₅O₇ (structure by analogy, space group Cmcm, with 26 atoms in its primitive cell), went uncalculated, so the energy above the hull may be too low.", "The lowest calculated mixture of competing phases rests on the fitted energy of Fe, with which that metal's compounds are usually off by 0.1 eV for each of its atoms, and seldom by over 0.3. Alloys and other metal-rich compounds of Fe are left out in r²SCAN+U, and one of them might lower the mixture.", "Its Eu has a moment of about 6 μB, which marks it as trivalent, or nearly so. The real trivalent ion has no moment in its ground state, since its orbital moment, which is left out here, cancels its spin. r²SCAN+U also puts its one empty majority-spin 4f level at or just above the Fermi level, which closes any real gap or makes it far too narrow.", "The electrons with a U may settle in several states, and this is the lowest that a search found in this cell.", "r²SCAN puts europium's filled 4f states too high, which often closes a gap, and then makes its magnetic order unreliable. In that functional the crystal's electrons nearly fill whole bands, so the real one may well be a semiconductor."]}, "run_times": {"this_property": ["r²SCAN+U single point with electric field gradients, 3 runs (20 atoms, spin-polarised): from 3.6 min (392 k-points) to 14 min (768 k-points) on 16 vCPUs, summing to 21 min.", "r²SCAN+U single point (20 atoms, 392 k-points, spin-polarised): 5.1 min on 16 vCPUs (Intel Xeon).", "Together these used 7.1 vCPU-hours."]}}